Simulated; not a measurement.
{"title": "Selective deposition: binding and first reactions of AlMe₃ [trimethylaluminium] on bare W(110)", "notation": "A star marks what is bound to the surface. Me is methyl.", "series": [{"series": "Selective deposition: AlMe₃ [trimethylaluminium] on each surface", "what_changes": "the surface"}, {"series": "Selective deposition: each precursor on bare W(110)", "what_changes": "the precursor"}], "method": {"slab": "The slab was cut from the bulk crystal, with 4 atomic layers. The lowest 2 are held at the bulk's places. For this record DFT relaxed all but the 32 held atoms of the slab's 64 (W₆₄), in a periodic cell of 10.95 by 10.95 Å at 109° (1.13 nm²) that is 27.5 Å high.", "dft": "Plane-wave PAW DFT, with a cutoff of 510 eV (around which the plane waves fade out), a 3×3 mesh of k-points centred on Γ, Gaussian smearing of 0.2 eV and a dipole correction. Each gas is one molecule in a box, at the same cutoff. Structures were converged on r²SCAN+rVV10's own forces, to 0.03 eV/Å unless a doubt says otherwise, by our optimiser, in which a learned potential only chooses the next point. Each energy is then a single point with a search for lower electronic states, magnetic ones included. The values in optB88-vdW, rev-vdW-DF2 and RPBE are such single points on r²SCAN+rVV10's structures, and not those methods' own minima or saddles. RPBE has no dispersion term, so can put a state that dispersion binds, as it does a large adsorbed molecule, far too high.", "search_for_poses": "Poses of the whole molecule were proposed by the learned potential PET-MAD-S 1.6.0 and another learned potential, from 240 starts and by brief heating. DFT relaxed 7 of the lowest. The bound state is the lowest that stayed whole, of those and of the reactions' own starts, and a lower one may exist.", "search_for_reactions": "The sorts of reaction were chosen by rule, from the molecule's groups and the face's sites. Each was searched with the potential PET-MAD (PET-MAD-S 1.6, learned from r²SCAN without spin), with D3(BJ) added, from many docked starts at a few sites of each kind and from the lowest poses, by climbing from half-made bonds and by driving them. DFT followed the likeliest paths of the likeliest sorts, going by their tops and by how firmly their products are held. A product is its own path's, and a lower one may lie at another site. A saddle has a negative curvature in DFT, and was followed down on both sides. No barrier was searched for between the gas, the bound state and a path's own start. A lower path, or another reaction altogether, may exist.", "warnings": "The optimiser's points go through the program's interface for dynamics, which can warn of a trajectory's energy whenever the search jumps to an unrelated structure. A real change of electronic state at a given structure shows against its single point, and is then listed as a doubt.", "states": "All of these are r²SCAN+rVV10's, unless a key names another method. An atom's number is its place in the cell, and a bonded neighbour is any atom within about 1.3 times the sum of the covalent radii, which at a saddle can be a mere contact. Energies count from the surface before the step, with any arriving gas far away. An imaginary wavenumber is from DFT's curvature along a direction that the optimiser's model gave, so its size is a lower limit. Where a molecule has no bound empty level, its LUMO is a state of its box. A d band's centre is taken from 10 eV below the Fermi level to 5 eV above. The dipole is the whole cell's, and is positive where its positive end is on top. Positions are those of the molecule and the atoms that hold it, with the vacuum along +z."}, "known_errors": ["This method's transition states missed our check against measurements: r²SCAN+rVV10 put 18 of 19, mostly of small molecules on silicon and metals, lower against the gas than experiments do, and was off by 0.38 eV on average (76% of their mean size, or 3.7 decades in a rate at 250 °C), and rev-vdW-DF2 by 0.30 eV (59%). A second check judged r²SCAN+rVV10's mean errors by pass marks that we fixed beforehand. Its measurements are mostly of small molecules, and its desorptions mostly of weakly bound ones, near 200 K. The 55 free-energy barriers to desorption from metals were 22% off, mostly too high, which passes, but is no better than guessing one value for all (rev-vdW-DF2 was 30% off, mostly too low, and misses). Without Au and Ag r²SCAN+rVV10's error is 32%, which would miss. The 31 on bare oxides and graphite were 18% off, which passes (rev-vdW-DF2 was 29% off, and misses). The 20 prefactors of desorption were 1.5 decades off, mostly too high, which only just passes, but is no better than guessing one value for all. The 16 free-energy barriers to a first reaction on metals were 26% off, mostly too low, which misses (rev-vdW-DF2 was 26% off, mostly too low, and misses). The 14 free-energy barriers to a layer's decomposition on metals were 51% off, mostly too high, which misses, and is no better than guessing one value for all (rev-vdW-DF2 was 50% off, and misses). The worst was four times too high, in a perfect layer that left its fragments no free site, and 3 more layers gave no value. The 10 chances that a precursor reacts at a collision were 4.2 decades off, too high in 8, which misses, and is no better than guessing one value for all (rev-vdW-DF2 was 4.0 decades off, too high in 8, and misses). About half of those references are our estimates from the dose that saturates a face, whereas the calculation is for its best site. The 12 chances that H₂ or CH₄ reacts at a collision with a metal were 1.6 decades off, too high in 12, which passes (rev-vdW-DF2 was 1.0 decades off, too high in 10, and passes). The 43 full layers' densities were 27% off, which misses. On metals the outcome was right for 42 of 43 molecules that react on heating, and 18 of 27 that leave whole, which misses. Another 5 of its slowest cases hadn't ended. No rate was checked for a precursor of Mo, Ru or Hf, on a native oxide, or for any precursor on a layer.", "In r²SCAN+rVV10, 39 bound states moved by 0.02 eV on average (1% of the binding), and by 0.2 eV at most. The tops of 34 fastest reactions moved by 0.11 eV (11% of the barrier): four were lower by 0.1 to 0.5 eV, and three were higher, the worst by 0.8 and 1.2 eV. Once a slower reaction's top fell by 0.5 eV, which made it the fastest. Both searches share their potentials and their rules for sites, so they can miss the same path.", "Outside the rates, energies are electronic ones, extrapolated to no smearing, with no zero-point, thermal or entropy terms and no spin–orbit coupling. They hold for this slab and coverage, and the slab's size wasn't varied for this case.", "The face is one ideal slab, without steps, defects or impurities other than any that its description names, and it carries one such molecule in each cell.", "These are calculated steps on ideal slabs, and no forecast of whether or where a film grows, even where the methods agree. A rule that we built on such steps called 22 of 50 published cases of selective deposition rightly (44%), where always saying “no selectivity” gets 25."], "binding": {"value": {"quantity": "adsorption energy, which is negative where it binds. With its sign turned it's the barrier to desorption, if none lies in the way of adsorption", "eV": {"r²SCAN+rVV10": -2.26, "optB88-vdW": -1.7, "rev-vdW-DF2": -1.84, "RPBE": -0.54}, "agreement": "The slab's 3 methods with dispersion agree on the sign, and span 0.56 eV, or 25% of r²SCAN+rVV10's value. RPBE, without dispersion, has the same sign as r²SCAN+rVV10."}, "relaxed_poses_above_the_lowest_in_r²SCAN+rVV10_eV": "0.00 (it reacted), 0.00 (it reacted), 0.17 (it reacted), 0.63, 0.67, 0.68, 0.69. These are the relaxations' own energies, before any search for a lower magnetic state.", "held_by": "3 bonds between its Al and the face's W and 3 bonds between its C and the face's W", "shortest_distances_Å": {"its Al to the face's W": 2.69, "its C to the face's W": 2.55}, "states": {"the surface alone": {"bonded_neighbours_Å": {"W50": "10 W at 2.68 to 3.16", "W54": "10 W at 2.68 to 3.16"}, "bader_charges_e": {"W50": -0.06, "W54": -0.06}, "work_function_eV": 4.99, "d_band_centres_from_the_fermi_level_eV": {"W50": -0.2, "W54": -0.2}, "dipole_e_Å": 0.06}, "the free molecule": {"bonded_neighbours_Å": {"Al65": "C66 1.95, C70 1.95, C74 1.95"}, "bader_charges_e": {"Al65": 2.35}, "homo_lumo_gap_eV": {"r²SCAN+rVV10": 5.74}}, "the bound molecule": {"bonded_neighbours_Å": {"W50": "C70 2.64, Al65 2.72, 10 W at 2.73 to 3.25", "W54": "C74 2.55, Al65 2.69, 10 W at 2.73 to 3.19", "Al65": "C70 2.00, C66 2.00, C74 2.01, W54 2.69, W50 2.72, W55 2.72"}, "bader_charges_e": {"W50": 0.02, "W54": -0.09, "Al65": 2.31, "sum over the atoms from the gas": 0.02}, "work_function_eV": 4.19, "dipole_e_Å": 0.56}}, "vibrations": {"method": "r²SCAN+rVV10, harmonic, with imaginary wavenumbers written as negative", "moving_atoms": "C3H9Al", "zero_point_energy_less_the_reactants_eV": -0.0, "wavenumbers_per_cm": [3093, 3091, 3089, 3014, 3011, 3011, 2708, 2701, 2604, 1422, 1414, 1412, 1349, 1342, 1323, 1243, 1231, 1229, 671, 667, 646, 626, 601, 579, 499, 483, 466, 295, 274, 260, 256, 215, 199, 194, 192, 180, 125, 114, 103]}, "positions_Å": "W50 2.70 7.71 12.72; W54 5.51 7.72 12.74; W55 4.58 10.37 12.72; Al65 4.13 8.70 14.83; C66 4.37 10.61 15.34; H67 4.61 11.48 14.69; H68 5.21 10.61 16.05; H69 3.45 10.91 15.85; C70 2.40 7.83 15.34; H71 1.81 8.59 15.85; H72 2.69 7.04 16.04; H73 1.66 7.31 14.68; C74 5.73 7.57 15.27; H75 6.38 8.21 15.87; H76 5.35 6.73 15.87; H77 6.46 7.06 14.59"}, "reactions": [{"sort": "scission of its Al–Me bond", "equation": "AlMe₃ → AlMe₂* + Me*", "reacting_bonds": {"where_the_path's_search_began": "over one W atom", "bonds_to_break": ["Al65–C66"], "pairs_that_the_search_drew_together": ["Al65–W52", "C66–W52"]}, "outcome": "No barrier was found along this path. DFT followed it downhill to the reacted state. It starts 0.30 eV below the reactants apart, with the gas's nearest atom 3.7 Å from one of the surface's. The product has a lower form, which a learned potential found and DFT relaxed, and the way to it wasn't calculated. The reaction energy is that form's.", "values": [{"quantity": "reaction energy with all the products on the surface, from the reactants apart", "eV": {"r²SCAN+rVV10": -3.26, "optB88-vdW": -2.52, "rev-vdW-DF2": -2.78, "RPBE": -1.49}, "agreement": "The slab's 3 methods with dispersion agree on the sign, and span 0.74 eV, or 23% of r²SCAN+rVV10's value. RPBE, without dispersion, has the same sign as r²SCAN+rVV10."}], "states": [{"state": "the path's start", "is": "no minimum, but the point from which DFT's free relaxation began, as the potential's search placed it", "energy_eV": -0.3, "lengths_Å": {"Al65–C66": 1.96, "Al65–W52": 5.06, "C66–W52": 4.64}}, {"state": "the path's end", "is": "a minimum", "energy_eV": -2.9, "lengths_Å": {"Al65–C66": 3.89, "Al65–W52": 3.1, "C66–W52": 2.3}, "bonded_neighbours_Å": {"W52": "C66 2.30, 10 W at 2.71 to 3.19, Al65 3.10", "Al65": "C74 1.96, C70 2.05, W64 2.65, W49 2.66, W61 3.03, W52 3.10", "C66": "H68 1.11, H67 1.13, H69 1.13, W52 2.30, W51 2.40, W56 2.40"}, "bader_charges_e": {"W52": 0.2, "Al65": 1.81, "C66": -0.61, "sum over the atoms from the gas": -0.21}, "work_function_eV": 4.38, "dipole_e_Å": 0.44, "other_bonds_since_the_reactants": "W49–Al65, W49–C70, W51–C66, W56–C66, W61–Al65 and W64–Al65 formed"}, {"state": "the settled product", "bonded_neighbours_Å": {"W52": "C66 2.31, 10 W at 2.73 to 3.21, Al65 2.87", "Al65": "C74 1.95, W64 2.58, W49 2.67, W52 2.87, W61 3.12", "C66": "H69 1.12, H68 1.12, H67 1.12, W52 2.31, W56 2.38, W51 2.38"}, "bader_charges_e": {"W52": 0.15, "Al65": 1.62, "C66": -0.63}, "work_function_eV": 4.35, "dipole_e_Å": 0.45}], "positions_Å": {"the settled product": "W49 3.69 5.23 12.72; W50 2.72 7.76 12.70; W51 5.49 0.01 12.67; W52 4.52 2.63 12.74; W56 7.29 2.57 12.68; W61 0.87 5.12 12.65; W64 1.79 2.53 12.63; Al65 2.75 3.72 14.71; C66 5.86 1.66 14.35; H67 5.79 0.62 14.77; H68 5.05 2.24 14.87; H69 6.82 2.06 14.79; C70 3.18 6.44 14.65; H71 3.08 7.59 14.67; H72 4.09 6.36 15.25; H73 2.33 6.17 15.28; C74 2.77 3.74 16.67; H75 3.66 4.23 17.05; H76 1.90 4.26 17.07; H77 2.75 2.72 17.06"}, "notes_on_the_results": {"doubts": ["In its product's settled form a further bond (Al–C) is 41% longer than in the gas, and so has all but parted."]}}, {"sort": "scission of one of its C–H bonds", "equation": "AlMe₃ → C₃H₈Al* + H*, by C–H scission", "reacting_bonds": {"where_the_path's_search_began": "at a C bonded to one Al and three H, over one W atom", "bonds_to_break": ["C74–H77"], "pairs_that_the_search_drew_together": ["H77–W54", "C74–W54"]}, "outcome": "One saddle was found on the path.", "doubts": ["Some of these results are doubtful; see the notes after them."], "values": [{"quantity": "barrier, from the bound molecule to the highest saddle", "eV": {"r²SCAN+rVV10": 0.44, "optB88-vdW": 0.49, "rev-vdW-DF2": 0.43, "RPBE": 0.5}, "agreement": "The slab's 3 methods with dispersion span 0.06 eV, or 14% of r²SCAN+rVV10's value."}, {"quantity": "energy of the highest saddle, from the reactants apart", "eV": {"r²SCAN+rVV10": -1.82, "optB88-vdW": -1.22, "rev-vdW-DF2": -1.41, "RPBE": -0.04}, "agreement": "The slab's 3 methods with dispersion agree on the sign, and span 0.60 eV, or 33% of r²SCAN+rVV10's value. RPBE, without dispersion, has the same sign as r²SCAN+rVV10."}, {"quantity": "reaction energy with all the products on the surface, from the reactants apart", "eV": {"r²SCAN+rVV10": -2.81, "optB88-vdW": -2.13, "rev-vdW-DF2": -2.32, "RPBE": -0.91}, "agreement": "The slab's 3 methods with dispersion agree on the sign, and span 0.68 eV, or 24% of r²SCAN+rVV10's value. RPBE, without dispersion, has the same sign as r²SCAN+rVV10."}], "states": [{"state": "the saddle", "is": "a saddle", "energy_eV": -1.82, "lengths_Å": {"C74–H77": 1.63, "H77–W54": 1.87, "C74–W54": 2.3}, "imaginary_wavenumber_per_cm": 882, "bonded_neighbours_Å": {"W54": "H77 1.87, C74 2.30, Al65 2.68, 10 W at 2.75 to 3.19", "C74": "H75 1.09, H76 1.09, Al65 1.99, W54 2.30", "H77": "W54 1.87, W53 2.15, W58 2.15"}, "bader_charges_e": {"W54": 0.12, "C74": -0.91, "H77": -0.27, "sum over the atoms from the gas": -0.38}, "work_function_eV": 4.25, "dipole_e_Å": 0.52, "other_bonds_since_the_reactants": "W50–Al65, W50–C70, W53–H77, W54–Al65, W55–Al65, W55–C66 and W58–H77 formed"}, {"state": "the path's end", "is": "a minimum", "energy_eV": -2.81, "lengths_Å": {"C74–H77": 2.4, "H77–W54": 3.29, "C74–W54": 2.14}, "bonded_neighbours_Å": {"W54": "C74 2.14, Al65 2.60, 10 W at 2.65 to 3.19", "C74": "H75 1.11, H76 1.11, Al65 2.12, W54 2.14", "H77": "W57 1.84, W58 2.08, W53 2.08"}, "bader_charges_e": {"W54": 0.0, "C74": -1.04, "H77": -0.49, "sum over the atoms from the gas": -0.8}, "work_function_eV": 4.21, "dipole_e_Å": 0.54, "other_bonds_since_the_reactants": "W50–Al65, W50–C70, W53–H77, W54–Al65, W55–Al65, W55–C66, W57–H77 and W58–H77 formed"}], "notes_on_the_results": {"doubts": ["Another proposed path, which might be lower, came to nothing in DFT. It reacted in another way first."]}}], "rates": {"about": "Rates are by transition-state theory, from each named method's energies on r²SCAN+rVV10's structures, with a value for each temperature. The spread is the range of the methods' logarithms. rev-vdW-DF2 and optB88-vdW are close kin, so their agreement shows little. Gases are ideal, with their translation, rigid rotation, symmetry number and spin. Calculated vibrations are r²SCAN+rVV10's harmonic ones, of the whole molecule and of the surface's light atoms that it engages. A small imaginary one counts as real, and any under 50 cm⁻¹ is raised to that. Estimated vibrations come from a rule of ours, which turns a gas's rigid motions into soft vibrations and is fitted to calculated ones, so their prefactors are only typical ones. On 919 calculated states, most of them outside that fit, it misses the free energy's thermal part by 12% on average (about 13-fold in a rate at 280 °C), and by far more with bulky ligands, so it's shifted to match a like calculated state where there is one. Every site is taken to cover 0.2 nm², to match the calculated one, to ignore its neighbours and to trap each molecule that strikes it while it's empty. Desorption follows from that by detailed balance. “At once” marks a constant over kT/h, about 10¹³ s⁻¹, where this theory fails and no spread is given. A reaction's rate is how fast an unreacted site is converted for good, if that were its only reaction. A product can fall back until its by-product leaves, or until a further step uses it up, which is assumed to take a second. Only the time that a site spends unreacted is counted, so a rate can exceed that step's. A reaction with no barrier, whose product lies below the bound molecule, is taken straight from the gas, with no wait as that molecule, so its rate is an upper limit. An H atom that splits off an arriving molecule on a metal is assumed not to return. The rate includes the wait for a molecule, so it can't exceed the collisions, and methods that all reach that limit may still differ on the barrier. Tunnelling, other conformers and a weakly bound molecule's free gliding are left out, so the spread isn't the whole error. These are single steps on an ideal face, and not rates of growth.", "celsius": [150, 250, 350, 450], "gas_pressure_Pa": 10, "log10_collisions_with_a_site_per_second": [4.5, 4.4, 4.4, 4.4], "the_whole_molecule": {"vibrations": "calculated", "entropy_of_adsorption_J_per_mol_K_at_250_C_and_1_bar": -222, "desorption": {"log10_prefactor_per_second_at_250_C": 19.8, "arrhenius_activation_energy_eV_at_250_C": {"r²SCAN+rVV10": 2.24, "rev-vdW-DF2": 1.82, "optB88-vdW": 1.68}, "log10_rate_constant_per_second": {"r²SCAN+rVV10": [-6.9, -1.7, 1.7, 4.2], "rev-vdW-DF2": [-1.9, 2.3, 5.1, 7.1], "optB88-vdW": [-0.3, 3.6, 6.2, 8.0], "spread": [6.6, 5.3, 4.5, 3.8]}}, "log10_share_of_sites_taken_if_it_did_not_react": {"r²SCAN+rVV10": [0.0, 0.0, 0.0, -0.2], "rev-vdW-DF2": [0.0, 0.0, -0.8, -2.7], "optB88-vdW": [0.0, -0.1, -1.8, -3.7], "spread": [0.0, 0.1, 1.8, 3.5]}}, "reactions": [{"equation": "AlMe₃ → AlMe₂* + Me*", "note": "No barrier was found on the path to its product, so its rate is an upper limit.", "vibrations": "calculated", "log10_chance_that_a_colliding_molecule_reacts_before_it_leaves": {"r²SCAN+rVV10": [0.0, 0.0, 0.0, 0.0], "rev-vdW-DF2": [0.0, 0.0, 0.0, -0.2], "optB88-vdW": [0.0, 0.0, 0.0, -1.7], "spread": [0.0, 0.0, 0.0, 1.7]}, "log10_rate_per_site_per_second_if_it_were_the_only_reaction": {"r²SCAN+rVV10": [4.5, 4.4, 4.4, 4.4], "rev-vdW-DF2": [4.5, 4.4, 4.4, 4.1], "optB88-vdW": [4.5, 4.4, 4.4, 2.7], "spread": [0.0, 0.0, 0.0, 1.7]}}, {"equation": "AlMe₃ → C₃H₈Al* + H*, by C–H scission", "vibrations": "calculated and estimated", "over_its_transition_state_from_the_bound_molecule": {"log10_prefactor_per_second_at_250_C": 13.6, "arrhenius_activation_energy_eV_at_250_C": {"r²SCAN+rVV10": 0.4, "rev-vdW-DF2": 0.4, "optB88-vdW": 0.45}, "log10_rate_constant_per_second": {"r²SCAN+rVV10": [8.8, 9.7, 10.4, 10.8], "rev-vdW-DF2": [8.9, 9.8, 10.4, 10.9], "optB88-vdW": [8.3, 9.3, 10.0, 10.5], "spread": [0.6, 0.5, 0.4, 0.4]}}, "log10_reverse_rate_constant_per_second": {"r²SCAN+rVV10": [0.8, 3.2, 4.8, 5.9], "rev-vdW-DF2": [1.8, 3.9, 5.4, 6.5], "optB88-vdW": [1.8, 4.0, 5.5, 6.5], "spread": [1.0, 0.8, 0.7, 0.6]}, "log10_chance_that_a_colliding_molecule_reacts_before_it_leaves": {"r²SCAN+rVV10": [0.0, 0.0, 0.0, 0.0], "rev-vdW-DF2": [0.0, 0.0, 0.0, 0.0], "optB88-vdW": [0.0, 0.0, 0.0, 0.0], "spread": [0.0, 0.0, 0.0, 0.0]}, "log10_rate_per_site_per_second_if_it_were_the_only_reaction": {"r²SCAN+rVV10": [4.5, 4.4, 4.4, 4.4], "rev-vdW-DF2": [4.5, 4.4, 4.4, 4.4], "optB88-vdW": [4.5, 4.4, 4.4, 4.4], "spread": [0.0, 0.0, 0.0, 0.0]}}]}, "run_times": ["placing of the adsorbate's starts, by geometry alone: 3 s on 4 vCPUs (Intel Xeon).", "relaxations with a learned potential, and not DFT, 2 runs (77 atoms): 1 to 33 s each on one shared H100.", "anneals by molecular dynamics, and relaxations with a learned potential, and not DFT, 3 runs (77 atoms): 21 to 81 s each on one shared H100.", "search for poses with the learned potential PET-MAD-S 1.6.0 and D3 (77 atoms): 845 s on 16 vCPUs (AMD EPYC).", "r²SCAN+rVV10 relaxation, with the learned potential PET-MAD choosing the steps, 9 runs (64 to 77 atoms): 89 to 622 s each on 16 vCPUs (AMD EPYC, Intel Xeon).", "r²SCAN+rVV10 single point, with a search for lower electronic states, 8 runs (64 to 77 atoms): 486 to 659 s each on 16 vCPUs (AMD EPYC).", "r²SCAN+rVV10 relaxation of a molecule in the DFT code, with the learned potential PET-MAD choosing the steps (13 atoms): 24 s on 8 vCPUs (AMD EPYC).", "r²SCAN+rVV10 single point of a molecule in the DFT code, with a search for lower electronic states (13 atoms): 30 s on 8 vCPUs (AMD EPYC).", "search for the step's paths with the learned potential PET-MAD and D3(BJ), 2 runs (77 atoms): 1,503 to 1,944 s each on 32 vCPUs (AMD EPYC, Intel Xeon).", "r²SCAN+rVV10 search for saddles and their ends in the DFT code, with the learned potential PET-MAD choosing the steps, 2 runs (77 atoms): 695 to 2,711 s each on 32 vCPUs (AMD EPYC).", "rev-vdW-DF2 single point, with a search for lower electronic states, 4 runs (64 to 77 atoms): 253 to 489 s each on 16 vCPUs (AMD EPYC, Intel Xeon).", "optB88-vdW single point, with a search for lower electronic states, 4 runs (64 to 77 atoms): 301 to 428 s each on 16 vCPUs (AMD EPYC, Intel Xeon).", "RPBE single point, with a search for lower electronic states, 4 runs (64 to 77 atoms): 242 to 482 s each on 16 vCPUs (AMD EPYC, Intel Xeon).", "rev-vdW-DF2 single point of a molecule in the DFT code, with a search for lower electronic states (13 atoms): 16 s on 8 vCPUs (AMD EPYC).", "optB88-vdW single point of a molecule in the DFT code, with a search for lower electronic states (13 atoms): 21 s on 8 vCPUs (AMD EPYC).", "RPBE single point of a molecule in the DFT code, with a search for lower electronic states (13 atoms): 23 s on 8 vCPUs (Intel Xeon).", "rev-vdW-DF2 single points on 3 structures in the DFT code, with a search for lower electronic states (77 atoms): 3,042 s on 16 vCPUs (Intel Xeon).", "optB88-vdW single points on 3 structures in the DFT code, with a search for lower electronic states (77 atoms): 3,472 s on 16 vCPUs (Intel Xeon).", "RPBE single points on 3 structures in the DFT code, with a search for lower electronic states (77 atoms): 3,402 s on 16 vCPUs (Intel Xeon).", "r²SCAN+rVV10 force constants by finite differences in the DFT code, 6 runs (77 atoms): 1,191 to 4,854 s each on 16 vCPUs (AMD EPYC, Intel Xeon).", "r²SCAN+rVV10 force constants by finite differences in the DFT code (13 atoms): 351 s on 8 vCPUs (AMD EPYC)."]}